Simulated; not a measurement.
{"formula": "MnGa4", "space_group": "Im-3m", "property": "sound speeds, the Debye temperature, and rough estimates of the thermal conductivity", "method": {"name": "Christoffel's equation for sound, starting from the crystal as relaxed in vdW-DF3-opt2", "program": "VASP 6.6.1", "run_in": "vdW-DF3-opt2", "by_quantity": ["Debye temperature, longitudinal speed of sound, transverse speed of sound: vdW-DF3-opt2, from the elastic constants"], "in_general": "The elastic constants, from strained cells in the ground state's own method, give the speeds and the Debye temperature. Cahill's model gives the conductivity of a glass, and Slack's formula a rough one for the crystal, with no scattering calculated and the anharmonicity guessed from Poisson's ratio. In our test on 51 measured crystals, with r²SCAN's elastic constants, Slack's was typically off by a factor of 2.6, either way. The ground state's own program gives the stresses. Our own scripts fit the elastic constants to them, and apply the published formulas."}, "values": {"longitudinal_sound_speed_of_a_polycrystal_in_km/s": 5.29, "shear_sound_speed_of_a_polycrystal_in_km/s": 3.2, "Debye_mean_of_the_sound_speeds_in_km/s": 3.53, "highest_sound_speed_in_any_direction_in_km/s": 5.37, "lowest_sound_speed_in_any_direction_in_km/s": 3.04, "acoustic_impedance_of_a_polycrystal_in_MRayl": 33.9, "Debye_temperature_from_the_elastic_constants_in_K": 407, "least_lattice_thermal_conductivity_at_300_K_by_Cahill's_model_in_W/(m_K)": 0.87, "lattice_thermal_conductivity_at_300_K_by_Slack's_formula_in_W/(m_K)": null}, "structure": {"cell": {"a": 5.568}, "sites": [["Mn", "2a", 0, 0, 0], ["Ga", "8c", 0.25, 0.25, 0.25]], "relaxed_in": "vdW-DF3-opt2", "starting_structure": "a calculated one from the Materials Project"}, "notes_on_the_results": {"notes": ["Sound, from the elastic constants by VASP's vdW-DF3-opt2: in a polycrystal 5.29 km/s lengthwise and 3.20 in shear, from a bulk modulus of 91.9 GPa, a shear modulus of 65.6 GPa and a density of 6.42 g/cm³. Its acoustic impedance is 33.9 MRayl.", "The three waves' speeds in km/s are 5.16, 3.31 and 3.31 along a. Over all directions they range from 3.04 to 5.37.", "Debye temperature: 407 K, from a mean speed of 3.53 km/s, which is over the single crystal's directions and weights the slowest waves most.", "Cahill's model gives 0.87 W/(m K) at 300 K for the conductivity that its lattice would have as a glass, which is roughly the least that it could have.", "In vdW-DF3-opt2 it is a metal, whose electrons carry and scatter heat, so Slack's estimate is left out."]}, "run_times": {"this_calculation": ["The learned potential PET-OMat, finite-difference Hessian to precondition DFT's relaxation, 3 runs (10 atoms): 1 s each on 4 vCPUs (Intel Xeon), summing to 3 s.", "VASP, vdW-DF3-opt2 relaxation in a fixed cell for the elastic constants, 3 runs (10 atoms, 11×11×11 k-mesh, spin-polarised, 1 step): 3.6 to 25 min each on 16 vCPUs, summing to 47 min.", "Together these used 13 vCPU-hours."]}}